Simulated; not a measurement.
{"material": "amorphous Ta₅₄Si₂₅Zr₂₁ oxide", "nominal_atomic_percent": {"O": 69.42, "Si": 7.65, "Ta": 16.51, "Zr": 6.42}, "how_its_cells_were_made": "The learned potential PET-MAD-S 1.6 cooled 6 melts of about 99 atoms (starting temperature 4000 to 4500 K) at 88 to 98 K/ps, with its pressure corrected to DFT's, to 45% of their starting temperature, and then to 300 K in a few ps. VASP, in r²SCAN+rVV10 without spin, then relaxed each glass's atoms and volume at 0 K. Springs kept the hot anions from pairing. So fast a quench leaves more disorder than a real glass has, and the composition may really crystallise or unmix.", "cell": "Number 5 of 6. One cell's values scatter about the glass's.", "atoms_in_the_cell": {"O": 68, "Si": 8, "Ta": 16, "Zr": 6}, "structure": {"method": "A learned potential's quench, last relaxed in r²SCAN+rVV10 by our DFT code.", "cubic_cell_side_angstrom": 11.103, "positions_angstrom": {"O": [[4.4, 8.19, 2.59], [0.52, 5.74, 6.12], [0.58, 10.34, 10.53], [5.47, 9.7, 0.33], [2.82, 2.32, 8.48], [9.94, 10.56, 7.65], [0.22, 6.48, 3.01], [7.53, 0.05, 1.22], [7.64, 9.63, 9.97], [2.72, 2.47, 5.89], [1.91, 7.83, 4.82], [0.91, 0.94, 7.15], [0.99, 10.54, 4.74], [10.66, 10.91, 1.66], [9.47, 5.46, 7.62], [5.21, 1.38, 7.33], [3.66, 6.27, 0.79], [9.99, 2.42, 1.08], [9.98, 7.86, 9.19], [5.63, 1.67, 2.07], [8.26, 4.12, 5.43], [9.19, 10.58, 4.65], [6.57, 5.27, 2.99], [7.17, 8.01, 4.01], [8.97, 3.12, 8.89], [10.75, 1.62, 3.56], [10.3, 8.74, 3.28], [6.99, 10.16, 5.95], [4.92, 0.73, 4.95], [2.72, 9.0, 0.61], [10.71, 4.1, 4.49], [5.65, 3.21, 4.47], [3.95, 7.74, 9.83], [6.16, 7.0, 1.23], [1.4, 6.72, 9.92], [10.71, 8.58, 6.0], [0.0, 1.63, 9.44], [7.91, 1.0, 8.03], [2.32, 4.11, 10.86], [1.54, 8.95, 8.53], [6.29, 0.77, 10.12], [4.84, 9.23, 4.88], [3.37, 10.73, 9.45], [9.82, 2.33, 6.42], [0.72, 3.55, 7.31], [5.96, 3.21, 9.11], [7.84, 1.9, 3.3], [6.74, 5.69, 8.11], [4.31, 5.16, 9.09], [8.18, 6.19, 10.29], [3.93, 1.53, 0.04], [7.52, 3.64, 0.23], [3.29, 0.24, 2.04], [3.84, 7.39, 7.23], [8.87, 0.92, 10.37], [9.01, 6.88, 1.77], [9.31, 6.79, 5.0], [0.9, 3.95, 1.94], [0.01, 8.03, 0.78], [1.37, 1.7, 0.58], [5.41, 9.67, 8.19], [4.63, 6.53, 4.65], [3.27, 2.94, 2.01], [8.8, 4.27, 2.58], [6.54, 10.63, 3.43], [5.02, 4.02, 6.85], [8.06, 8.22, 7.34], [2.94, 9.67, 6.63]], "Si": [[6.92, 0.79, 2.53], [4.09, 1.58, 1.68], [10.43, 7.54, 2.15], [1.98, 3.17, 1.03], [5.82, 10.51, 4.87], [1.77, 2.33, 7.24], [5.57, 4.58, 8.25], [6.8, 10.55, 10.99]], "Ta": [[4.61, 2.39, 5.88], [10.28, 4.21, 6.31], [8.41, 6.64, 8.5], [2.98, 5.78, 10.26], [3.62, 7.96, 5.48], [4.41, 8.15, 0.71], [10.57, 0.95, 0.08], [10.67, 10.78, 3.59], [7.37, 3.71, 3.93], [3.67, 9.03, 8.36], [0.09, 6.99, 4.88], [7.64, 2.45, 9.92], [0.39, 8.38, 10.05], [10.46, 3.28, 2.76], [9.87, 1.34, 8.01], [5.82, 7.06, 3.26]], "Zr": [[4.44, 1.41, 9.15], [7.75, 5.59, 1.06], [8.64, 8.69, 5.3], [7.4, 10.18, 8.02], [0.83, 10.04, 6.74], [2.48, 10.93, 0.22]]}}, "density": {"method": "The volume that VASP's r²SCAN+rVV10 gave after the learned potential's quench.", "known_error": "It was 4% from the measured density (root mean square) in 45 oxide glasses and dense films.", "g_per_cm3": 5.77}, "thermal_conductivity": {"method": "Calculated by the harmonic theory of Allen and Feldman, in r²SCAN+rVV10 without spin, by our plane-wave PAW DFT code. That relaxed the cell's atoms again at its volume, to 0.003 eV/Å, and found its force constants by perturbation theory, at 500 eV and Γ. They were interpolated to 4×4×4 wavevectors, with the long-ranged forces of the Born charges. A mode's diffusivity sums its couplings to the others by the heat flux, and we gave that sum's delta function a Gaussian's standard deviation of 1.2 meV, which is four spacings of the lower half of the modes. The modes have Bose–Einstein statistics, and the structure is frozen at every temperature. Anharmonicity, the long free paths of sound waves, any electrons' heat and a film's interfaces are left out.", "known_error": "It usually reads low, and it failed its check on films. For about 55 bulk oxide glasses at room temperature, it gave a median 0.8 of the measured value, and 0.65 to 1.1 for eight in ten. About a quarter of those were measured as diffusivities, which we multiplied by our own heat capacities. For 19 oxide and nitride films the median was 0.8 too, but that range was 0.5 to 1.6, and it predicted the changes between one laboratory's films no better than assuming none. In–Zn and In–Ga–Zn oxides read 0.45 to 0.75, and no oxide of Hf or Zr could be checked. Other temperatures are nearly unchecked, and the cold values can be much lower still, as Si₃N₄'s was at 100 K.", "at_300_k_w_per_m_k": 0.685, "along_x_y_and_z_at_300_k_w_per_m_k": [0.681, 0.644, 0.73], "by_temperature_w_per_m_k": {"100 K": 0.361, "150 K": 0.484, "200 K": 0.571, "250 K": 0.636, "300 K": 0.685, "400 K": 0.752, "500 K": 0.792, "600 K": 0.818}}, "dielectric_response": {"method": "Perturbation theory in r²SCAN+rVV10 by our DFT code, on a shifted 2×2×2 mesh, with the ions' part from the harmonic modes at Γ. One soft mode can dominate that part in a cell.", "known_error": "These weren't themselves checked against measurements. In 356 oxide cells both constants were a median 2% above those of a method in VASP, whose static constant erred by about 25% against measured oxides. That one was 1.6 to 1.8 times too high for five of nine films with much La or Zr, and only 0.4 to 0.6 of the four highest measured constants, those of Nb₂O₅, SrTa₂O₆, LaLuO₃ and a bismuth borate.", "electronic_dielectric_constant": 3.68, "static_dielectric_constant": 16.1, "mean_born_charges_e": {"O": -2.26, "Si": 3.76, "Ta": 5.8, "Zr": 5.18}}, "run_times": ["r²SCAN+rVV10 relaxation, perturbation theory with a field and Allen–Feldman sums in our DFT code (98 atoms): 529 s on 16 vCPUs (AMD EPYC)."]}